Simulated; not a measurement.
{"formula": "Mo2N", "space_group": "I4_1/amd", "property": "dilute substitutional solute", "of": {"solute": "F", "on_the_site_of": "N"}, "method": {"name": "r²SCAN supercell, relaxed in a fixed cell and corrected for its strain", "program": "dft", "known_error": "In pure non-magnetic metals, plain r²SCAN missed 22 measured heats of solution by 0.13 eV on average and up to 0.5, 32 changes of volume by 0.6 Å³ and up to 3.8, with transition metals' the worst, and 18 bindings with a vacancy by 0.07 eV and up to 0.2, and all three heats at saturation were 0.3 to 0.7 eV too high; no compound was checked."}, "notes": ["One atom of F took the place of one of N in a supercell of 72 atoms that repeats every 9.9 Å, and the atoms were relaxed in the fixed cell.", "No site between the atoms was calculated. Each relaxation kept its starting symmetry, so a lower form with less would have been missed. Zero-point motion and the entropy of vibrations are left out.", "The remaining notes are on the crystal's structure and ground state.", "A real form can lie above another if it is made at high pressure or temperature. DFT can also misrank two forms, as r²SCAN puts rutile above anatase, and hcp Co above bcc."], "caution": "The crystal's structure or ground state is in some doubt; see the notes after the results.", "values": {"replaces": "N", "heat_of_solution_from_its_element_eV": -0.34, "chemical_potential_of_the_replaced_atom_for_that_heat_from_its_element_eV": -1.09, "heat_of_solution_at_saturation_eV": 3.12, "change_of_volume_Å3_per_solute_atom": 4.6}, "structure": {"origin_choice": 2, "cell": {"a": 4.256, "c": 7.922}, "sites": [["Mo", "8e", 0, 0.25, 0.1386], ["N", "4a", 0, 0.75, 0.125]], "relaxed_in": "r²SCAN", "starting_structure": "a measured one from the Crystallography Open Database"}, "ground_state": {"method": "r²SCAN", "program": "dft", "energy_above_hull_meV_per_atom": 44, "magnetic_order": "none"}, "notes_on_the_results": {"notes": ["Its heat of solution on N is −0.34 eV, counted from F₂ molecules, so dissolving it gives off heat. That is for the growth of the host that favours the solute most, with a chemical potential, counted from the element at 0 K, of −1.09 eV for N, in equilibrium with elemental Mo. At saturation the heat on N is 3.12 eV, with chemical potentials, counted from the elements at 0 K, of −3.46 eV for F and −1.09 eV for N, in equilibrium with elemental Mo and solid MoF₃ from the Materials Project. The higher that is, the less dissolves there. The other elements' sites weren't calculated, and may be cheaper. The host lies 44 meV per atom above its competing phases, which set the chemical potentials. Its own atoms' are on average that much higher, and one element's may be several times that, which would shift the heats.", "Relaxing moves the nearest atoms: 6 Mo by 0.19 Å outwards on average. By the cell's stress and the host's bulk modulus, each atom of F would swell the crystal by 4.6 Å³, or 39% of a mean atom's volume. For the fixed cell's strain, 0.02 eV has been taken off its energy there. No moment was put on the solute.", "The remaining notes are on the crystal's structure and ground state.", "Another structure of this formula, one built by analogy with a form of Tc₂N, in space group P6_3/mmc, lies 25 meV per atom below the crystal."]}, "run_times": {"this_property": ["Choice of a supercell: 2 s on 16 vCPUs (Intel Xeon).", "r²SCAN single point, 6 runs: from 18 s (6 atoms, 2,160 k-points) to 6.0 min (72 atoms, 180 k-points) on 16 vCPUs (AMD EPYC), summing to 15 min.", "r²SCAN relaxation in a fixed cell, 2 runs (72 atoms, 3×3×3 k-mesh): 2.1 min (9 steps) and 2.2 min (8 steps) on 16 vCPUs (AMD EPYC).", "Together these used 5.3 vCPU-hours.", "Its runs, timed or not, include those on the perfect crystal, but not any shared ones behind its elements' energies and its competing phases."]}}